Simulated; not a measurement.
{"formula": "InV3O8", "space_group": "P1", "property": "refractive index and optical absorption", "method": {"name": "r²SCAN+U by independent particles, moved to HSE06's gap, without excitons, local fields, phonons or spin–orbit coupling", "program": "dft", "known_error": "We have no test on magnets, and in our tests on 54 other crystals with direct gaps over 1.2 eV, it missed the refractive index measured below the gap by 3% on average."}, "notes": ["Spin–orbit coupling, which is left out, may change the gap and this spectrum.", "HSE06 can hold up moments and open a false gap in a compound that is really a metal, as many with one d electron or a mixed valence are.", "The onsets share the error of HSE06's gap. In our tests on seven magnetic oxides of Ti or V, HSE06's gap was 0.9 to 2.2 eV wider than the measured one.", "Coordinates of k are in the reciprocal axes of the conventional cell.", "The remaining notes are on the crystal's structure and ground state.", "r²SCAN+U can choose the wrong magnetic order, or give one to a crystal that really has none.", "A U can give moments to a compound with one d electron that really has none, as it does the metal SrVO₃, and VO₂, whose ions really pair."], "caution": "Some of these results are doubtful; see the notes after them.", "structure": {"cell": {"a": 3.83, "b": 6.372, "c": 6.669, "alpha": 73.95, "beta": 89.73, "gamma": 72.76}, "sites": [["In", "1a", 0, 0, 0], ["V", "1a", 0.6109, 0.7723, 0.4014], ["V", "1a", 0.6499, 0.596, 0.9682], ["V", "1a", 0.9169, 0.167, 0.4214], ["O", "1a", 0.0674, 0.8628, 0.3628], ["O", "1a", 0.1934, 0.6276, 0.997], ["O", "1a", 0.4476, 0.1055, 0.3828], ["O", "1a", 0.565, 0.8722, 0.0656], ["O", "1a", 0.6637, 0.6689, 0.7095], ["O", "1a", 0.7458, 0.5009, 0.3748], ["O", "1a", 0.8506, 0.304, 0.0768], ["O", "1a", 0.9428, 0.1143, 0.6791]], "relaxed_in": "r²SCAN+U (U = 1 eV on V)", "starting_structure": "a calculated one from the Alexandria database"}, "values": {"refractive_index_at_long_wavelengths": 2.3, "electronic_permittivity": 5.31, "refractive_index_at_589_nm": 2.5, "refractive_index_at_589_nm_by_polarisation": {"at 35° from a": 2.34, "at 42° from c": 2.46, "at 28° from b": 2.68}, "birefringence_at_long_wavelengths": 0.228, "birefringence_at_589_nm": 0.333, "abbe_number": null, "onset_of_direct_absorption_at_1_per_μm_eV": 2.46, "onset_above_band_gap_eV": 0.16, "onset_of_direct_absorption_at_10_per_μm_eV": 2.92, "direct_absorption_at_589_nm_per_μm": 0, "efficiency_of_an_ideal_solar_cell_0.5_μm_thick_by_direct_absorption_percent": 12.3}, "ground_state": {"method": "r²SCAN+U", "program": "dft", "energy_above_hull_meV_per_atom": 88, "magnetic_order": "ferromagnetic", "kind_of_order_is_decided_in_this_method": false}, "notes_on_the_results": {"notes": ["Every transition is moved up by 1.31 eV, which makes the least direct gap 2.41 eV, as in HSE06. The band gap in HSE06 is 2.31 eV, and without phonons nothing is absorbed between the two.", "The transition across r²SCAN+U's least direct gap, at the zone-boundary point k = (0, 0, 0.5), is weak: its Kane energy 2|p|²/m is 0.03 eV, as a mean over polarisations. No transition at that point up to 3.0 eV higher has a mean Kane energy of 1 eV.", "Some polarisation reaches 1 per μm at 2.45 eV, and at 2.56 eV all of them do, a spread of 0.11 eV. The first polarisation lies at 18° from b and the last nearly perpendicular to the ab plane, 81° apart.", "Up to 9 eV, the mean ε₂, smoothed, has peaks of 3.6 at 3.1 eV, 6.1 at 5.8 eV and 5.7 at 7.8 eV.", "The mean index rises by 0.3177 from 656 to 486 nm, for an Abbe number of 4.7, which doesn't count, since the crystal absorbs at or near those wavelengths.", "Sunlight (AM1.5G) offers 8.9 mA/cm² above the band gap of 2.31 eV, of which a film 500 nm thick on a mirror, with no reflection at its front, absorbs 6.7 by direct transitions. With only the radiative loss of a perfect absorber with that gap, a film's efficiency would be 12.3%. That is as uncertain as the absorption near the edge.", "The shift exceeds the gap that it corrects, so the strength of the absorption near the edge is uncertain. Where that absorption is strong, the index is uncertain too, even at long wavelengths. In a magnet one shift for all transitions is crude, and those within an ion's own shell, which colour many such crystals, are missing.", "The remaining notes are on the crystal's structure and ground state.", "The crystal's relaxation began in space group Cm with 12 atoms in the primitive cell, and didn't keep that symmetry."]}, "run_times": {"this_property": ["HSE06 single point with band energies (12 atoms, 64 k-points, bands at 2 k-points, spin-polarised): 53 s on 16 vCPUs (AMD EPYC).", "r²SCAN+U single point with independent-particle optics, 2 runs (12 atoms, 288 k-points, spin-polarised): 84 s (1 k-point for the optics, 31 empty bands) and 11 min (49 empty bands) on 16 vCPUs (AMD EPYC).", "Together these used 3.5 vCPU-hours."]}}